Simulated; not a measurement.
{"material": "amorphous SiO₂/largely crystalline HfO₂ with an oxide layer of 50% Al and 50% Lu", "family": "dipole layers between amorphous silica and largely crystalline hafnia", "design": {"dopant": "Al", "codopant": "Lu", "share": 50}, "added_cations_1e14_per_cm2": {"Al": 3.63, "Lu": 3.63}, "method": "Learned potentials made this structure. NEP89 quenched the two films, and PET-MAD relaxed them, and then, with every mass set to 25 u, melted the middle of the stack at 5000 K, held it at 3200 K for 4.5 ps, cooled it to 1400 K in 9 ps and then to 100 K, and relaxed it. r²SCAN at 500 eV (PAW, Γ point, dipole correction) then relaxed it for up to 12 steps, towards 0.12 eV/Å. Atoms tagged 0 stayed where the potentials put them, and those tagged 2 moved as one body. The undoped stacks' and crystalline oxides' values were calculated beforehand in the DFT code, with the same PAW files. A threshold shift is the vacuum step of a blank, which is the same stack with a layer of HfO₂, less this stack's.", "check_against_measurements": "This method missed its check: for six elements, differences between mean shifts were 0.32 V off, where 0.25 was allowed and predicting no change gives 0.44. That supports a large change's direction, and not its size. The other quantities are unchecked. Measured with Al alone, in other stacks: +40 mV for each 10¹⁴/cm² (Suarez-Segovia et al., IEEE Electron Device Letters), and +0.12 V for 0.56 nm of its oxide (Zheng et al., IEEE Transactions on Electron Devices, 2022). No measured shift was compared for Lu.", "limits": "There is no silicon channel, gate metal or fixed charge, and the layer was put at the interface by hand. The potentials have no explicit long-range electrostatics. PET-MAD's energies favour large dipoles more than r²SCAN's do, so it probably exaggerates differences between layers. The slab's free faces can set its gap. The melt's height is fixed by an assumed volume for each oxide, which the added thickness mostly repeats.", "note": "This is one small glass. Its step scatters from glass to glass by 0.6 to 1.2 V, depending on the layer, so only the mean of many is a prediction. A state's shares are as the DFT code divides it among the atoms, and another division would give other shares.", "zero_of_the_shifts": "The blank only adds HfO₂ to HfO₂, which should shift nothing, yet its vacuum step lies 0.26 ± 0.05 V from that of the stack with no layer, for an unknown cause. So the zero of these shifts is unsure by about that much, and those from the blank were mostly more negative than the measured ones. This layer's mean shift is negative from the blank and positive from the stack with no layer, so the calculation doesn't show which way it moves a threshold.", "threshold_shift_of_all_cells_V": {"mean": -0.135, "standard_error": 0.084, "cells": 128, "mean_from_the_stack_with_no_layer": 0.13}, "r2SCAN": {"vacuum_step_hafnia_less_silica_eV": -1.526, "slab_gap_eV": 4.176, "highest_filled_state_shares": {"O": 0.94, "Si": 0.01, "Hf": 0.01, "Lu": 0.01, "Al": 0.03}, "lowest_empty_state_shares": {"O": 0.41, "Si": 0.0, "Hf": 0.58, "Lu": 0.0, "Al": 0.0}, "threshold_shift_V": -0.096, "largest_force_left_eV_per_angstrom": 2.129, "dopants": {"Al": {"effective_coordination_number": 4.14, "oxygen_bond_angstrom": 1.807, "share_of_its_oxygens_on_Si": 0.57, "share_of_its_oxygens_on_Hf": 0.36}, "Lu": {"effective_coordination_number": 5.68, "oxygen_bond_angstrom": 2.242, "share_of_its_oxygens_on_Si": 0.26, "share_of_its_oxygens_on_Hf": 0.78}}, "Si_O_Si_bridges": 43, "oxygens_on_one_Si": 11, "O_O_bonds": 0}, "structure_from_the_learned_potentials": {"cell_angstrom": [10.5, 10.5, 29.0], "elements": "O Si O Si O O O Si Si Si Si O O O O O O O Si O O O O O O O O Si Si O O O Si Si Si Si O O O O O Si O Si Si O O Si O O O Si Si Si O O Si O O O O O O O O O O Si Si O O Si O O O O Hf O Hf O Hf O O O O O O O Hf O O O O Hf O Hf Hf Hf Hf Hf O O O O O O O O Hf Hf O O O O O O O O Hf Hf O O Hf O Hf O O Hf O Hf O Hf O O Hf O Hf O Hf Hf O Hf O O Lu O O Al O O Lu Lu O Al O O O Al O O Lu Al O O", "tags": "11100011011101111000110011011101001011001111000111100000000100000100000112211211111112122112122122112222121111211122211212222222211211212212112211111111111111111111", "positions_angstrom": [[8.318, 5.671, 12.164], [2.233, 2.548, 14.114], [6.21, 2.403, 10.039], [8.991, 2.382, 6.545], [5.299, 9.043, 7.444], [9.316, 6.219, 5.459], [2.699, 1.432, 10.883], [9.404, 1.842, 11.639], [4.609, 7.704, 8.027], [2.765, 2.975, 11.292], [5.804, 2.537, 11.637], [1.777, 9.772, 10.059], [9.418, 9.768, 7.806], [0.812, 8.743, 12.47], [7.094, 5.299, 9.891], [3.24, 7.281, 11.725], [4.047, 5.463, 9.777], [3.86, 3.095, 8.332], [1.38, 1.75, 6.904], [6.755, 5.609, 5.452], [1.915, 3.14, 12.671], [4.725, 7.843, 9.634], [10.026, 8.776, 5.458], [5.055, 3.831, 6.193], [6.652, 3.825, 12.151], [8.539, 1.369, 10.322], [8.08, 2.36, 7.899], [4.392, 6.72, 10.766], [9.727, 5.056, 11.55], [9.882, 7.449, 14.672], [10.437, 7.407, 7.657], [9.824, 3.411, 11.433], [5.292, 5.45, 6.125], [2.692, 6.386, 6.476], [2.519, 0.618, 9.526], [8.342, 5.941, 9.085], [5.644, 6.311, 11.739], [9.689, 5.597, 9.98], [0.071, 2.704, 6.817], [8.96, 0.892, 5.84], [2.17, 3.897, 10.094], [0.497, 9.684, 11.037], [0.335, 5.663, 12.545], [10.126, 8.856, 13.744], [9.948, 10.167, 6.308], [8.339, 5.241, 7.644], [8.464, 3.611, 5.626], [7.389, 1.634, 9.217], [8.781, 9.304, 13.068], [1.076, 1.774, 14.941], [4.304, 3.209, 11.672], [4.161, 2.634, 6.81], [5.199, 0.071, 7.959], [8.218, 5.172, 6.025], [0.951, 0.298, 6.306], [2.693, 2.35, 6.138], [10.4, 7.28, 6.026], [2.547, 5.174, 7.569], [3.906, 0.121, 8.937], [10.013, 8.769, 10.17], [8.208, 7.57, 8.926], [5.4, 6.366, 7.492], [3.919, 6.022, 5.442], [6.625, 0.3, 8.667], [1.715, 1.569, 8.467], [0.102, 0.662, 11.543], [4.995, 1.237, 6.833], [9.597, 8.398, 8.656], [3.162, 4.442, 8.897], [3.12, 7.67, 7.37], [1.366, 6.71, 5.624], [6.886, 5.283, 11.513], [5.312, 2.739, 19.894], [1.755, 9.772, 23.554], [1.756, 6.274, 23.558], [5.391, 2.873, 15.995], [3.729, 4.358, 19.479], [1.753, 2.772, 23.554], [4.534, 1.072, 15.858], [0.166, 6.539, 19.874], [4.017, 1.002, 19.516], [2.781, 6.195, 19.63], [2.76, 10.469, 16.479], [5.318, 6.462, 19.83], [3.316, 1.302, 14.18], [4.16, 4.524, 21.545], [5.161, 0.966, 17.831], [9.409, 4.53, 21.544], [2.906, 8.023, 23.13], [5.221, 9.755, 19.969], [2.842, 2.609, 19.147], [9.413, 8.022, 21.545], [0.085, 9.713, 19.792], [2.902, 1.022, 23.127], [6.68, 1.025, 21.741], [1.339, 6.288, 18.257], [0.32, 9.772, 22.025], [5.57, 6.274, 22.029], [1.269, 9.803, 18.029], [9.146, 7.976, 19.414], [9.406, 1.029, 21.542], [1.435, 4.524, 21.74], [9.446, 9.776, 23.493], [9.444, 2.777, 23.494], [0.221, 0.968, 17.808], [9.448, 6.274, 23.5], [7.964, 2.672, 19.676], [8.104, 6.268, 19.631], [6.992, 9.78, 17.389], [9.102, 4.4, 19.441], [6.684, 4.525, 21.739], [8.002, 7.718, 17.438], [7.7, 4.387, 17.833], [2.757, 9.915, 19.325], [4.156, 1.024, 21.544], [7.007, 6.274, 23.558], [4.197, 9.775, 23.502], [2.11, 6.834, 14.425], [4.221, 4.553, 16.201], [8.151, 1.024, 23.126], [10.424, 2.745, 19.928], [4.197, 6.272, 23.498], [8.156, 8.023, 23.129], [1.44, 8.023, 21.738], [2.902, 4.522, 23.128], [7.004, 2.776, 23.556], [6.687, 8.023, 21.74], [5.566, 2.775, 22.028], [7.006, 9.773, 23.555], [6.586, 2.75, 18.192], [8.322, 9.632, 15.88], [5.568, 9.773, 22.029], [8.757, 1.675, 13.078], [8.082, 9.708, 19.17], [0.317, 2.774, 22.025], [7.783, 1.205, 17.639], [8.154, 4.524, 23.128], [1.431, 1.023, 21.738], [9.303, 1.08, 19.319], [0.319, 6.275, 22.029], [2.604, 4.773, 17.477], [4.105, 8.099, 19.391], [4.162, 8.03, 21.547], [4.194, 2.774, 23.497], [6.557, 6.247, 18.083], [4.963, 6.301, 15.884], [5.12, 4.453, 18.029], [2.446, 7.932, 13.086], [5.327, 8.356, 17.711], [0.032, 4.707, 18.079], [0.929, 3.368, 16.663], [3.82, 8.112, 15.9], [6.032, 1.245, 12.561], [1.964, 0.063, 14.822], [3.044, 9.217, 14.151], [5.818, 10.2, 15.497], [0.002, 8.097, 17.601], [9.258, 8.187, 16.24], [2.775, 3.674, 15.133], [0.258, 4.799, 15.444], [7.493, 0.274, 13.807], [0.551, 5.978, 14.252], [2.6, 7.902, 17.663], [0.429, 9.698, 14.869]]}, "structure_after_r2SCAN": {"cell_angstrom": [10.5, 10.5, 29.0], "elements": "O Si O Si O O O Si Si Si Si O O O O O O O Si O O O O O O O O Si Si O O O Si Si Si Si O O O O O Si O Si Si O O Si O O O Si Si Si O O Si O O O O O O O O O O Si Si O O Si O O O O Hf O Hf O Hf O O O O O O O Hf O O O O Hf O Hf Hf Hf Hf Hf O O O O O O O O Hf Hf O O O O O O O O Hf Hf O O Hf O Hf O O Hf O Hf O Hf O O Hf O Hf O Hf Hf O Hf O O Lu O O Al O O Lu Lu O Al O O O Al O O Lu Al O O", "tags": "11100011011101111000110011011101001011001111000111100000000100000100000112211211111112122112122122112222121111211122211212222222211211212212112211111111111111111111", "positions_angstrom": [[8.377, 5.691, 12.111], [1.846, 2.701, 14.03], [6.305, 2.286, 10.239], [8.991, 2.382, 6.545], [5.299, 9.043, 7.444], [9.316, 6.219, 5.459], [2.702, 1.547, 10.862], [9.366, 1.801, 11.546], [4.609, 7.704, 8.027], [2.696, 3.097, 11.28], [5.708, 2.703, 11.732], [1.8, 9.832, 10.055], [9.418, 9.768, 7.806], [0.766, 8.638, 12.278], [7.095, 5.305, 9.898], [3.199, 7.157, 11.612], [4.132, 5.415, 9.735], [3.86, 3.095, 8.332], [1.38, 1.75, 6.904], [6.755, 5.609, 5.452], [1.872, 3.441, 12.61], [4.736, 7.844, 9.626], [10.026, 8.776, 5.458], [5.055, 3.831, 6.193], [6.574, 3.971, 12.221], [8.649, 1.28, 10.172], [8.08, 2.36, 7.899], [4.414, 6.683, 10.711], [9.741, 5.029, 11.439], [9.823, 7.332, 14.438], [10.437, 7.407, 7.657], [9.784, 3.378, 11.413], [5.292, 5.45, 6.125], [2.692, 6.386, 6.476], [2.545, 0.677, 9.535], [8.342, 5.941, 9.085], [5.688, 6.429, 11.722], [9.707, 5.54, 9.885], [0.071, 2.704, 6.817], [8.96, 0.892, 5.84], [2.105, 3.968, 10.034], [0.501, 9.72, 10.974], [0.396, 5.746, 12.285], [10.053, 8.672, 13.45], [9.948, 10.167, 6.308], [8.339, 5.241, 7.644], [8.464, 3.611, 5.626], [7.406, 1.616, 9.211], [8.708, 9.152, 12.795], [0.796, 1.675, 14.65], [4.249, 3.421, 11.561], [4.161, 2.634, 6.81], [5.199, 0.071, 7.959], [8.218, 5.172, 6.025], [0.951, 0.298, 6.306], [2.693, 2.35, 6.138], [10.4, 7.28, 6.026], [2.547, 5.174, 7.569], [3.906, 0.121, 8.937], [10.0, 8.819, 10.136], [8.208, 7.57, 8.926], [5.4, 6.366, 7.492], [3.919, 6.022, 5.442], [6.625, 0.3, 8.667], [1.715, 1.569, 8.467], [0.109, 0.662, 11.583], [4.995, 1.237, 6.833], [9.597, 8.398, 8.656], [3.162, 4.442, 8.897], [3.12, 7.67, 7.37], [1.366, 6.71, 5.624], [6.908, 5.372, 11.518], [5.206, 3.072, 19.233], [1.614, 10.106, 22.908], [1.616, 6.608, 22.913], [5.496, 3.238, 15.29], [3.685, 4.789, 18.828], [1.613, 3.105, 22.909], [4.526, 1.488, 14.939], [-0.024, 6.749, 19.26], [3.971, 1.356, 18.819], [2.605, 6.512, 19.148], [2.705, 10.69, 15.998], [5.117, 6.659, 19.172], [2.961, 1.396, 13.638], [4.02, 4.858, 20.899], [5.079, 1.342, 17.099], [9.269, 4.864, 20.898], [2.765, 8.357, 22.484], [5.144, 10.124, 19.307], [2.745, 2.962, 18.389], [9.273, 8.356, 20.9], [-0.027, 10.02, 19.212], [2.762, 1.356, 22.482], [6.54, 1.359, 21.096], [1.286, 6.627, 17.69], [0.179, 10.106, 21.379], [5.43, 6.608, 21.384], [1.238, 10.09, 17.481], [9.021, 8.28, 18.827], [9.266, 1.362, 20.896], [1.294, 4.858, 21.094], [9.306, 10.11, 22.847], [9.304, 3.11, 22.849], [0.168, 1.276, 17.312], [9.307, 6.608, 22.855], [7.886, 3.058, 19.036], [7.939, 6.583, 19.05], [6.835, 10.107, 16.926], [9.028, 4.805, 18.749], [6.544, 4.859, 21.093], [7.96, 8.049, 16.919], [7.655, 4.729, 17.167], [2.671, 10.267, 18.808], [4.016, 1.357, 20.899], [6.867, 6.607, 22.912], [4.057, 10.109, 22.857], [2.09, 6.699, 14.239], [4.167, 4.835, 15.572], [8.011, 1.358, 22.481], [10.375, 3.117, 19.192], [4.057, 6.605, 22.852], [8.016, 8.357, 22.483], [1.299, 8.357, 21.093], [2.762, 4.855, 22.483], [6.863, 3.11, 22.91], [6.547, 8.356, 21.095], [5.426, 3.109, 21.383], [6.865, 10.106, 22.91], [6.528, 3.084, 17.506], [8.199, 9.95, 15.442], [5.427, 10.107, 21.384], [8.468, 1.596, 12.834], [7.966, 10.035, 18.663], [0.177, 3.108, 21.38], [7.698, 1.497, 17.093], [8.014, 4.858, 22.482], [1.291, 1.357, 21.092], [9.157, 1.4, 18.724], [0.179, 6.609, 21.383], [2.618, 5.197, 16.937], [3.982, 8.426, 18.821], [4.021, 8.363, 20.902], [4.053, 3.107, 22.851], [6.46, 6.56, 17.416], [4.954, 6.602, 15.324], [5.081, 4.734, 17.334], [2.352, 7.831, 12.903], [5.3, 8.601, 17.246], [-0.036, 5.097, 17.317], [1.009, 3.26, 16.789], [3.942, 8.514, 15.47], [5.601, 1.595, 12.983], [1.789, 0.148, 14.404], [2.866, 9.251, 13.769], [5.564, 10.172, 15.045], [-0.04, 8.388, 17.137], [9.258, 8.543, 15.786], [2.939, 3.156, 15.249], [0.747, 4.164, 14.714], [7.318, 0.096, 13.533], [0.579, 5.798, 13.992], [2.574, 8.236, 17.19], [0.269, 9.586, 14.622]]}, "run_times": ["melt and quench of 2 cells with the learned potential PET-MAD, 64 runs (164 atoms): 1,995 to 9,779 s each on 4 vCPUs (AMD EPYC, Intel Xeon).", "r²SCAN relaxation, 128 runs (164 atoms): 112 to 1,323 s each on 16 vCPUs (AMD EPYC, Intel Xeon).", "HSE06 single point, 4 runs (164 atoms): 465 to 847 s each on 16 vCPUs (AMD EPYC, Intel Xeon)."]}